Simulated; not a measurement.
{"formula": "LaAlMoO6", "space_group": "P312", "property": "orbital make-up of the electronic states", "method": {"name": "r²SCAN, with Löwdin's projections of the states", "program": "our DFT code", "known_error": "In our tests on 61 crystals, our DFT code and VASP agreed within 0.05 eV on a centre and 1 point on a share nine times in ten, but another choice of orbitals often changes a share by 10 to 60% of itself, and typically moves a centre by 0.1 eV, or by 0.3 for an early metal's d and 0.7 for a metal's p."}, "notes": ["Our DFT code projects the states on free atoms' orbitals, made orthogonal by Löwdin's method, and our own script averages over energy, so counts and shares are approximate.", "A shell's centre is the mean energy of the middle 80% of its filled states, over all its element's atoms, and its marks are the means around their 10% and 90% points. Its count includes its share of the bonds, so a formally empty shell has one too.", "What a shell has below the lowest energy that is counted, as in the 2s bands of N, O and F, is left out, so its count can be short.", "Energies are from the valence-band top, and states are counted down to −12 eV. A shell may have gaps between its marks, so its centre is a mean and needn't be a level. Weight in a distant band can pull a mark far out, and the centre too.", "The shares of the highest filled and the lowest empty state are means over any states that are degenerate with them. Those within 0.3 eV can differ, since a flatter band nearby can outweigh that state.", "The rest of the states lies in shells that aren't named, such as most elements' outer s, or in no orbital, as between the atoms. Most metals' empty p shells aren't projected on, so their neighbours' counts and shares take in part of that weight.", "The d shell of La is wide enough to take in part of the neighbours' states, so its weight in the filled states can be too high.", "The f shell of La is empty in the free atom, so its count is mixed in from other states, and its weight in the filled states depends much on the projection.", "The remaining notes are on the crystal's structure and ground state.", "The gap in r²SCAN is typically 20 to 30% too narrow, by our tests."], "structure": {"cell": {"a": 5.056, "c": 5.174}, "sites": [["La", "1a", 0, 0, 0], ["Al", "1d", "1/3", "2/3", 0.5], ["Mo", "1f", "2/3", "1/3", 0.5], ["O", "6l", 0.0021, 0.3816, 0.7061]], "relaxed_in": "r²SCAN", "starting_structure": "a calculated one from the Alexandria database"}, "values": {"filled_shells": {"La 5d": {"electrons_per_atom": 1.0, "centre_eV": -2.58, "lower_mark_eV": -4.8, "upper_mark_eV": -0.7}, "La 4f": {"electrons_per_atom": 0.2, "centre_eV": -1.41, "lower_mark_eV": -3.8, "upper_mark_eV": -0.3}, "Al 3p": {"electrons_per_atom": 0.6, "centre_eV": -3.52, "lower_mark_eV": -4.9, "upper_mark_eV": -1.3}, "Mo 4d": {"electrons_per_atom": 3.3, "centre_eV": -4.08, "lower_mark_eV": -5.1, "upper_mark_eV": -1.8}, "O 2p": {"electrons_per_atom": 4.9, "centre_eV": -1.97, "lower_mark_eV": -4.6, "upper_mark_eV": -0.4}}, "shares_within_0.3_eV_of_the_valence_band_top_percent": {"O 2p": 95, "La 5d": 1, "La 4f": 1, "Mo 4d": 1, "the rest": 3}, "shares_within_0.3_eV_of_the_conduction_band_bottom_percent": {"Mo 4d": 65, "O 2p": 21, "La 5d": 7, "La 4f": 1, "the rest": 7}, "shares_of_the_highest_filled_state_percent": {"O 2p": 93, "La 4f": 2, "the rest": 5}, "shares_of_the_lowest_empty_state_percent": {"Mo 4d": 68, "O 2p": 15, "La 5d": 10, "the rest": 8}}, "ground_state": {"method": "r²SCAN", "program": "our DFT code", "energy_above_hull_meV_per_atom": 69, "magnetic_order": "none"}, "run_times": {"this_property": ["Our DFT code, r²SCAN single point with density of states (9 atoms, 180 k-points, 1,859-point k-mesh for the density of states): 14 s on 16 vCPUs (AMD EPYC)."]}}